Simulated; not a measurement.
{"formula": "Ba2CePtO6", "space_group": "Fm-3m", "property": "band gap", "method": {"name": "HSE06, without phonons or spin–orbit coupling, but for the values that name the coupling", "program": "dft", "known_error": "In our three tests on gaps that end in an empty f level, HSE06 without spin–orbit coupling lay 0 to 1.1 eV above the measured optical gap."}, "notes": ["If this gap lies between the filled and the empty d levels of Pt, excitations within that shell can absorb light far below it.", "HSE06's band edges were sought on its k-mesh, at points where the ground state's bands lie at or near their edges, and where its own levels pointed to a narrower gap. So a place that symmetry doesn't fix is usually taken from those bands, and is only rough.", "The change that spin–orbit coupling makes to the gap is from HSE06 made self-consistent with it.", "Coordinates of k are in the reciprocal axes of the conventional cell."], "values": {"band_gap_eV": 3.16, "gap_type": "indirect", "valence_top_at": "X", "conduction_bottom_at": "near k = (0.5, 0.5, 0)", "least_direct_gap_eV": 3.23, "least_direct_gap_at": "W", "band_gap_with_spin_orbit_eV": 2.97, "gap_type_with_spin_orbit": "indirect, but nearly direct", "least_direct_gap_with_spin_orbit_eV": 2.99}, "structure": {"cell": {"a": 8.437}, "sites": [["Ba", "8c", 0.25, 0.25, 0.25], ["Ce", "4a", 0, 0, 0], ["Pt", "4b", 0.5, 0.5, 0.5], ["O", "24e", 0.2615, 0, 0]], "relaxed_in": "r²SCAN", "starting_structure": "a measured one from the Crystallography Open Database"}, "ground_state": {"method": "r²SCAN", "program": "dft", "energy_above_hull_meV_per_atom": 0, "band_gap_eV": 1.63, "band_gap_with_spin_orbit_eV": 1.38, "magnetic_order": "none"}, "run_times": {"this_property": ["HSE06 single point with band energies, 2 runs (10 atoms): 21 s (3×3×3 k-mesh, bands at 3 k-points) and 27 s (4×4×4 k-mesh, bands at 1 k-point) on 16 vCPUs (AMD EPYC).", "HSE06+SOC single point with band energies (10 atoms, 3×3×3 k-mesh, bands at 3 k-points): 83 s on 16 vCPUs (AMD EPYC).", "Together these used 35 vCPU-minutes."]}}